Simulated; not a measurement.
{"molecule": "GeH3(OiPr)", "what": "The cross section and rate for the ionisation of isopropoxygermane by electrons, with its polarisability, in the gas", "formula": "C3H10GeO", "ligands": {"OiPr": "isopropoxo"}, "about": "Each species is calculated as one molecule in vacuum, in its lowest form found. Molecules are chosen to fill series, and some have never been made.", "series": ["The ions of MH3(OiPr), in the gas", "The ions of Ge(OiPr)X3, in the gas", "The ions of GeH3X, in the gas"], "method": {"structure": "The lowest form found of the neutral, a singlet, from starts that the learned potential OrbMol-v2 proposed. It was relaxed in ωB97X-D3(BJ), in PySCF.", "cross_section": "The binary-encounter-Bethe (BEB) model of Kim and Rudd (Phys. Rev. A 50, 3954), a formula with no fitted constant, on the binding and kinetic energies of Hartree–Fock orbitals from PySCF 2.15.1. Those are in def2-TZVP. The level with the largest share (94%) of the orbital that ωB97X-D3(BJ)'s ion lacks is moved to ωB97M-V's vertical ionisation energy, as is any that lies above that, and the others keep Hartree–Fock's energies, which are often too deep. The rates depend strongly on those levels, so they're rougher than the peak. It's the total over all the ions that a collision gives, but leaves out excitation followed by autoionisation. Orbitals of like energies are listed together. Atoms beyond Ne have that basis uncontracted, and SBKJC core potentials, after Huo and Kim (Chem. Phys. Lett. 319, 576). Ionisation from those cores is left out.", "on_G₀W₀'s_levels": "The same sum, on ωB97X-D3(BJ)'s orbitals in that basis, with their binding energies from PySCF's G₀W₀ (density-fitted, by analytic continuation), and with no level moved. Each estimates a band of the photoelectron spectrum, without spin–orbit coupling, though beyond about 20 eV a real band often breaks up into satellites. Levels that DFT puts deeper than 40 eV only keep DFT's energies, and are marked so. A level's make-up is Löwdin's, in the free atoms' orbitals.", "dipole_and_polarisability": "ωB97M-V without its VV10 term, in PySCF, with all electrons in x2c-TZVPPall and diffuse functions. The polarisability is the electronic part alone, from the dipole in small static fields."}, "checks_against_measurements": ["On 13 measured peak cross sections of main-group molecules (etchants, CO2 and halides of Si, Ga, Ge and Sn), BEB on Hartree–Fock's levels is off by a mean of 1.54 Å² (20.6%), and it misses the limits that were set beforehand (20% in values, 50% in their differences, and 85% of those with the right sign). Its mean signed error is -9.8%, and its largest is 3.71 Å². Its differences between related molecules are 38% off, and 10 of the 11 that are clearly not zero have the right sign. On those 13, BEB on G₀W₀'s levels is off by 22.7%, and misses the limits too. On 7 more (alcohols, oxides of nitrogen and C2H2), which are too few to judge, the two are off by 12.5% and 20.6%, or 16.1% and 19.5% with a rough value for SiMe4.", "The rates, and the cross sections away from the peak, aren't checked.", "On 240 measured photoelectron bands up to 20 eV, of 50 small closed-shell molecules with no metal (matched in order), G₀W₀ is off by a mean of 0.24 eV (1.6%) and at most 1.0 eV, which passes the limit of 3% that was set beforehand. On 58 measured first bands of closed shells, many with heavy atoms, G₀W₀ is off by a mean of 0.15 eV (1.3%) and at most 0.5 eV, which passes the limit of 3% that was set beforehand. Radicals' aren't checked.", "On 16 measured polarisabilities (of hydrides, halides, three metallocenes and OsO4), ωB97M-V is off by a mean of 0.31 Å³ (3.6%), which passes the limit of 6% that was set beforehand, as do its trends. It had no case like this one, so this counts as unchecked."], "vertical_ionisation_energy_eV": {"ωB97M-V": 9.78, "PBE0-D3(BJ)": 9.57, "r²SCAN-D4": 9.42, "B2GP-PLYP-D3(BJ)": 9.91, "CCSD(T)": 9.94}, "Hartree–Fock_orbitals_[binding_eV,kinetic_eV,electrons]": [[11.4, 46.2, 2, "moved to the ionisation energy"], [12.0, 44.1, 2], [12.7, 20.0, 2], [13.0, 22.0, 2], [13.8, 33.5, 2], [14.1, 33.7, 2], [14.6, 29.5, 2], [14.6, 33.3, 2], [16.2, 33.2, 2], [16.6, 32.6, 2], [17.4, 28.9, 2], [20.1, 22.2, 2], [21.7, 35.7, 2], [25.4, 35.0, 2], [28.1, 39.8, 2], [36.0, 67.1, 2], [305.8, 436.0, 6], [558.8, 794.4, 2]], "BEB_cross_section_Å²": {"10 eV": 0.0232, "12 eV": 0.25, "15 eV": 1.32, "20 eV": 4.29, "30 eV": 8.89, "50 eV": 12.7, "70 eV": 13.6, "100 eV": 13.3, "200 eV": 10.5, "500 eV": 6.18, "1000 eV": 3.74}, "its_peak": {"eV": 76, "Å²": 13.6}, "BEB_rate_coefficient_for_Maxwellian_electrons_m³_per_s": {"kT = 2 eV": {"value": 2.1e-16, "with_the_methods'_highest_and_lowest_ionisation_energies": [2e-16, 2.4e-16]}, "kT = 3 eV": {"value": 2e-15, "with_the_methods'_highest_and_lowest_ionisation_energies": [2e-15, 2.1e-15]}, "kT = 5 eV": {"value": 1.5e-14, "with_the_methods'_highest_and_lowest_ionisation_energies": [1.5e-14, 1.6e-14]}, "kT = 10 eV": {"value": 8.7e-14, "with_the_methods'_highest_and_lowest_ionisation_energies": [8.6e-14, 8.8e-14]}}, "on_G₀W₀'s_levels": {"G₀W₀_levels_[binding_eV,kinetic_eV,electrons,make-up]": [[10.2, 52.6, 2, "63% O 2p, 20% H 1s"], [10.9, 48.9, 2, "50% O 2p, 22% C 2p"], [12.2, 22.4, 2, "51% H 1s, 24% Ge 4p"], [12.5, 22.4, 2, "45% H 1s, 27% Ge 4p"], [12.9, 32.3, 2, "46% C 2p, 36% H 1s"], [13.5, 32.7, 4, "35% C 2p, 32% H 1s"], [13.9, 27.8, 2, "58% C 2p, 37% H 1s"], [14.9, 32.6, 2, "54% C 2p, 20% H 1s"], [15.5, 32.1, 2, "54% C 2p, 21% H 1s"], [16.1, 29.3, 2, "45% C 2p, 25% H 1s"], [18.5, 26.7, 2, "33% H 1s, 23% C 2p"], [19.6, 31.2, 2, "28% H 1s, 22% Ge 4s"], [22.6, 35.8, 2, "47% C 2s, 32% H 1s"], [24.5, 41.1, 2, "52% C 2s, 22% H 1s"], [30.4, 66.5, 2, "61% O 2s"], [279.8, 435.5, 6, "99% C 1s", "DFT's"], [522.4, 793.8, 2, "100% O 1s", "DFT's"]], "BEB_cross_section_Å²": {"12 eV": 0.255, "15 eV": 1.7, "20 eV": 5.14, "30 eV": 10.2, "50 eV": 14.2, "70 eV": 15.0, "100 eV": 14.5, "200 eV": 11.4, "500 eV": 6.67, "1000 eV": 4.03}, "its_peak": {"eV": 73, "Å²": 15.0}, "BEB_rate_coefficient_for_Maxwellian_electrons_m³_per_s": {"kT = 2 eV": 2.5e-16, "kT = 3 eV": 2.4e-15, "kT = 5 eV": 1.8e-14, "kT = 10 eV": 1e-13}, "agreement": "Its first level, at 10.18 eV, is 4% above ωB97M-V's vertical ionisation energy. Its peak is 10% above that on Hartree–Fock's levels, and its rate at kT = 3 eV is 19% above theirs."}, "in_ωB97M-V": {"dipole_moment_D": 1.14, "mean_polarisability_Å³": 11.1}, "atoms_in_ωB97X-D3(BJ)_Å": "Ge 0.000 0.000 0.000; H -0.285 -1.439 0.444; H -1.269 0.711 -0.510; H 1.088 0.029 -1.089; C 1.511 2.904 0.597; C 0.486 2.262 1.528; C 0.697 2.664 2.981; O 0.557 0.837 1.467; H 1.328 2.632 -0.456; H 2.526 2.570 0.865; H 1.472 4.002 0.669; H -0.527 2.587 1.215; H -0.051 2.178 3.624; H 0.612 3.755 3.103; H 1.698 2.349 3.317", "run_times": ["ωB97X-D3(BJ) relaxations of a neutral species, with its vibrations, and its single points in four functionals and with spin–orbit coupling, and its ions at that structure, its Hartree–Fock orbitals and its dipole in small fields, in PySCF (15 atoms): 617 s on 4 vCPUs (AMD EPYC).", "ωB97X-D3(BJ) single points of a neutral and its cation, with the neutral's Hartree–Fock orbitals and G0W0 levels, in PySCF (15 atoms): 58 s on 4 vCPUs (Intel Xeon)."]}